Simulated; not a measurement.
{"formula": "CaAg5Ga2", "space_group": "Immm", "property": "relaxed structure and formation energy", "method": {"name": "r²SCAN", "program": "dft", "known_error": "On alloys and other crystals with few anions or none in our tests, it missed measured formation enthalpies by 0.05 eV per atom and volumes by 1.5% on average. Its competing phases and elements may have used any of our builds. Put on one zero, their energies agreed within 0.13 meV per atom in nine of ten, but about one magnetic run in fifty ended in another state."}, "notes": ["A learned potential took the relaxation's first steps, and DFT finished it. No distortion of lower symmetry was looked for, except any that an order of spins or orbitals brings, so the crystal may be unstable against one.", "The hull is built from a list of measured and predicted phases of these elements, in the same method. Most of those were relaxed by a learned potential and then loosely by DFT, which in a few left the potential's cell as it was.", "In our tests the cohesive energies of 22 transition metals missed by 0.4 eV per atom on average, and a compound carries its elements' errors in proportion.", "The states at the Fermi level are averaged over about 0.1 eV.", "A label such as Ag1 counts that element's sites, in the structure's order.", "The formation energy is relative to fcc Ca, fcc Ag and α-Ga.", "Our list of phases has no other structure of this formula, so none was compared."], "values": {"formation_energy_eV_per_atom": -0.143, "energy_above_hull_meV_per_atom": 82, "cohesive_energy_eV_per_atom": 2.91, "band_gap_eV": 0.0, "states_at_fermi_level_per_eV_per_atom": 0.36, "unenhanced_sommerfeld_coefficient_mJ_per_K2_per_mol_of_atoms": 0.86, "density_g_per_cm3": 7.64, "volume_Å3_per_atom": 19.53, "magnetic_order": "none", "dimensions_of_bonding": 3, "is_polar": false, "nearest_neighbours_Å": {"Ag–Ga": 2.57, "Ca–Ga": 3.14}, "neighbours": {"Ca": "4 Ga at 3.14 Å and 8 Ag at 3.44 Å", "Ag1": "2 Ga at 2.67 Å and 8 Ag at 2.88 Å", "Ag2": "3 Ga (1 at 2.57 and 2 at 2.75 Å), 6 Ag (2 at 2.88, 2 at 2.94 and 2 at 3.07 Å) and 2 Ca at 3.44 Å", "Ga": "7 Ag (2 at 2.57, 1 at 2.67 and 4 at 2.75 Å) and 2 Ca at 3.14 Å"}, "shortest_distances_of_other_pairs_Å": {"Ca–Ca": 3.98, "Ga–Ga": 3.98}, "lowest_mixture_of_other_formulas": [{"formula": "Ag", "share_of_atoms": 0.625}, {"formula": "CaGa2", "space_group": "P6_3/mmc", "share_of_atoms": 0.375, "formation_energy_eV_per_atom": -0.601, "structure_is_from": "the Materials Project"}], "energy_above_that_mixture_meV_per_atom": 82}, "structure": {"cell": {"a": 3.979, "b": 7.716, "c": 10.177}, "sites": [["Ca", "2a", 0, 0, 0], ["Ag", "2d", 0.5, 0, 0.5], ["Ag", "8l", 0, 0.1905, 0.3555], ["Ga", "4j", 0.5, 0, 0.2381]], "relaxed_in": "r²SCAN", "before_relaxation": {"source": "a calculated one from the Alexandria database", "space_group": "Immm", "cell": {"a": 3.883, "b": 7.875, "c": 10.474}, "sites": [["Ca", "2a", 0, 0, 0], ["Ag", "2d", 0.5, 0, 0.5], ["Ag", "8l", 0, 0.1957, 0.3579], ["Ga", "4j", 0.5, 0, 0.2393]]}}, "notes_on_the_results": {"notes": ["No lower state came from starting with parallel spins."]}, "run_times": {"relaxation_and_ground_state": ["The learned potential PET-MAD, first guess at the structure, which DFT may not use (8 atoms): 10 s on 4 vCPUs (AMD EPYC).", "r²SCAN single point, 5 runs (8 atoms): from 5 s (288 k-points, light settings) to 18 s (640 k-points) on 4 vCPUs, summing to 58 s.", "r²SCAN relaxation (8 atoms, 288 k-points, 5 steps): 7 s on 16 vCPUs (AMD EPYC).", "r²SCAN single point with band energies (8 atoms, 288 k-points, bands at 268 k-points): 11 s on 16 vCPUs (AMD EPYC).", "Together these used 9.3 vCPU-minutes."]}}